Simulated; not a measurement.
{"formula": "BaPd3Ga2", "space_group": "P6/mmm", "property": "orbital make-up of the electronic states", "method": {"name": "r²SCAN, with Löwdin's projections of the states", "program": "our DFT code", "known_error": "In our tests on 61 crystals, our DFT code and VASP agreed within 0.05 eV on a centre and 1 point on a share nine times in ten, but another choice of orbitals often changes a share by 10 to 60% of itself, and typically moves a centre by 0.1 eV, or by 0.3 for an early metal's d and 0.7 for a metal's p."}, "notes": ["Our DFT code projects the states on free atoms' orbitals, made orthogonal by Löwdin's method, and our own script averages over energy, so counts and shares are approximate.", "A shell's centre is the mean energy of the middle 80% of its filled states, over all its element's atoms, and its marks are the means around their 10% and 90% points. Its count includes its share of the bonds, so a formally empty shell has one too.", "Energies are from the Fermi level, and states are counted down to −12 eV, or −17 for Ba 5p, Ga 4s and Ga 4p. A shell may have gaps between its marks, so its centre is a mean and needn't be a level. Weight in a distant band can pull a mark far out, and the centre too.", "Densities of states are of both spins, and are converged to about 5%, except beside narrow peaks and in dips. Those at the Fermi level are averaged over about 0.1 eV, so beside a steep edge they take in its tail.", "The rest of the states lies in shells that aren't named, such as most elements' outer s, or in no orbital, as between the atoms. Most metals' empty p shells aren't projected on, so their neighbours' counts and shares take in part of that weight.", "The empty d shell of Ba is projected on for the shares, and not for the counts.", "The d shell of Ba is wide enough to take in part of the neighbours' states, so its weight at the Fermi level can be too high.", "These states are calculated without spin–orbit coupling, which would split Ba 5p."], "structure": {"cell": {"a": 5.818, "c": 3.944}, "sites": [["Ba", "1a", 0, 0, 0], ["Pd", "3g", 0.5, 0, 0.5], ["Ga", "2c", "1/3", "2/3", 0]], "relaxed_in": "r²SCAN", "starting_structure": "a calculated one from the Alexandria database"}, "values": {"filled_shells": {"Ba 5p": {"electrons_per_atom": 5.9, "centre_eV": -13.87, "lower_mark_eV": -14.1, "upper_mark_eV": -12.5}, "Pd 4d": {"electrons_per_atom": 9.4, "centre_eV": -3.42, "lower_mark_eV": -4.9, "upper_mark_eV": -2.2}, "Ga 4s": {"electrons_per_atom": 1.3, "centre_eV": -6.85, "lower_mark_eV": -8.6, "upper_mark_eV": -2.1}, "Ga 4p": {"electrons_per_atom": 2.3, "centre_eV": -3.17, "lower_mark_eV": -7.0, "upper_mark_eV": -0.6}}, "states_at_the_fermi_level_per_eV_per_atom": 0.22, "mean_states_per_eV_per_atom_in_ranges_from_the_fermi_level": {"−1.5 to 0 eV": 0.33, "−0.3 to 0 eV": 0.23, "0 to 0.3 eV": 0.32, "0 to 1.5 eV": 0.54}, "shares_at_the_fermi_level_percent": {"Ga 4p": 42, "Pd 4d": 29, "Ba 5d": 12, "Ga 4s": 7, "the rest": 10}, "states_at_the_fermi_level_per_eV_per_atom_of_its_element": {"Ba 5d": 0.17, "Pd 4d": 0.13, "Ga 4s": 0.046, "Ga 4p": 0.28}}, "ground_state": {"method": "r²SCAN", "program": "our DFT code", "energy_above_hull_meV_per_atom": 0, "magnetic_order": "none"}, "notes_on_the_results": {"notes": ["Within 1.5 eV of the Fermi level the density of states, per eV and atom and averaged over about 0.1 eV, is highest (0.69) at +0.80 eV. Within 1.5 eV of the Fermi level it is lowest (0.21) at −0.05 eV."]}, "run_times": {"this_property": ["Our DFT code, r²SCAN single point with density of states, 2 runs (6 atoms, 441 k-points, 2,873-point k-mesh for the density of states): 23 to 24 s each on 4 vCPUs (AMD EPYC).", "Of these, the runs added for the analysis of the shells (methods run: r²SCAN) used 96 vCPU-seconds.", "Of these, the runs added for the analysis of the Fermi level (methods run: r²SCAN) used 92 vCPU-seconds.", "A calculation may also rest on runs that weren't added for it."]}}